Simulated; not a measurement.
{"formula": "TiPdPtGa", "space_group": "F-43m", "property": "plasma frequency and Fermi velocity", "method": {"name": "r²SCAN", "program": "The DFT code and BoltzTraP2 26.3.1", "known_error": "In our tests on 28 metals, its plasma frequencies missed the measured ones by 13% in the median and were mostly too high, most of all in the magnets Fe and FeSn, at 1.7 and 2.6 times the measured."}, "notes": ["BoltzTraP2 interpolated the bands from 120 irreducible k-points. The sums over the Fermi surface are at 300 K, without spin–orbit coupling. The plasma frequency is Drude's, unscreened. All electrons are taken to have one mean free path λ, which isn't calculated. Correlations that make electrons heavier are left out."], "values": {"plasma_frequency_eV": 4.05, "rms_fermi_velocity_1e5_m_per_s": 3.62, "resistivity_times_mean_free_path_1e-16_ohm_m2": 11.6}, "structure": {"cell": {"a": 6.222}, "sites": [["Ti", "4a", 0, 0, 0], ["Pd", "4c", 0.25, 0.25, 0.25], ["Pt", "4d", 0.75, 0.75, 0.75], ["Ga", "4b", 0.5, 0.5, 0.5]], "relaxed_in": "r²SCAN", "starting_structure": "a calculated one from the Alexandria database"}, "ground_state": {"method": "r²SCAN", "program": "dft", "energy_above_hull_meV_per_atom": 53, "magnetic_order": "none"}, "notes_on_the_results": {"notes": ["On their own k-mesh, these sums have 0.72 states per eV and atom at the Fermi level."]}, "run_times": {"this_property": ["r²SCAN single point with band energies, 3 runs (4 atoms, 9×9×9 k-mesh): from 12 s (bands at 56 k-points) to 39 s (bands at 320 k-points) on 4 vCPUs (Intel Xeon), summing to 73 s.", "BoltzTraP2, band interpolation and Boltzmann transport, 2 runs (4 atoms, 4 bands): 8 s (56 irreducible k-points) and 8 s (120 irreducible k-points) on 4 vCPUs (AMD EPYC).", "Together these used 5.9 vCPU-minutes."]}}